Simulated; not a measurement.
{"formula": "LaPd2Sn2", "space_group": "P4/nmm", "property": "Mössbauer parameters", "of": {"nucleus": "119Sn"}, "method": {"name": "r²SCAN", "program": "dft", "known_error": "In our tests its isomer shifts missed 27 measured ones by 0.12 mm/s on average, and its splittings were typically a quarter off, and too large for tin(II)."}, "notes": ["The parameters are for atoms at rest. Velocities are for the γ ray of 23.87 keV. The splitting has the sign of eQVzz, for the excited level's tabulated quadrupole moment Q of −132 mb (Stone, IAEA, INDC(NDS)-0833, 2021). A site's number counts its element's sites in the structure's order.", "The isomer shift is against CaSnO₃ or SnO₂, from the density at the nucleus by a straight line that is fitted to the measured shifts of 27 sites. How well it ranks similar crystals hasn't been tested.", "Spin–orbit coupling is left out, which can move the gradients at and beside Sn. In our tests it moved some heavy elements' by next to nothing, and Bi's in Bi₂Se₃ by over half."], "caution": "The crystal's structure or ground state is in some doubt; see the notes after the results.", "structure": {"origin_choice": 2, "cell": {"a": 4.626, "c": 10.638}, "sites": [["La", "2c", 0.25, 0.25, 0.244], ["Pd", "2a", 0.75, 0.25, 0], ["Pd", "2c", 0.25, 0.25, 0.6289], ["Sn", "2b", 0.75, 0.25, 0.5], ["Sn", "2c", 0.25, 0.25, 0.875]], "relaxed_in": "r²SCAN", "starting_structure": "a calculated one from the Open Quantum Materials Database"}, "values": {"sites": {"Sn1": {"isomer_shift_mm_per_s": 1.78, "quadrupole_splitting_mm_per_s": 1.12, "Vzz_1e21_V_per_m2": -13.6, "asymmetry": 0, "Vzz_axis": "along c"}, "Sn2": {"isomer_shift_mm_per_s": 1.71, "quadrupole_splitting_mm_per_s": -0.12, "Vzz_1e21_V_per_m2": 1.41, "asymmetry": 0, "Vzz_axis": "along c (towards a neighbouring Pd)"}}, "mean_isomer_shift_mm_per_s": 1.74}, "ground_state": {"method": "r²SCAN", "program": "dft", "energy_above_hull_meV_per_atom": 0, "magnetic_order": "none"}, "notes_on_the_results": {"notes": ["At Sn2, a coarser mesh of k-points changes the quadrupole splitting by 0.01 mm/s.", "By Löwdin's projections, Sn1's valence shell holds 1.38 s and 2.80 p electrons, of which the p orbital along the axis of Vzz holds 1.07 electrons, and the two across it 0.86 each on average; Sn2's valence shell holds 1.38 s and 2.92 p electrons, of which the p orbital along the axis of Vzz holds 0.95 electrons, and the two across it 0.99 each on average. These counts move charge from anions to cations, so they compare only between sites with like neighbours, and to about 0.03 electron. In our tests such counts followed large changes of a gradient, but not always those of about 10%. In a few test crystals an s electron was worth about +3.6 mm/s of shift, and a p electron −0.4.", "The remaining notes are on the crystal's structure and ground state.", "Learned potentials relaxed some other structures of this formula and put them higher, and DFT didn't calculate them, so one may still be lower."]}, "run_times": {"this_property": ["r²SCAN single point with electric field gradients (10 atoms, 1,690 k-points): 19 s on 16 vCPUs (AMD EPYC).", "r²SCAN single point with electric field gradients (10 atoms, 784 k-points): 30 s on 4 vCPUs (AMD EPYC).", "r²SCAN single point (10 atoms, 384 k-points): 30 s on 4 vCPUs (AMD EPYC).", "Together these used 9.1 vCPU-minutes."]}}